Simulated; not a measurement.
{"formula": "ScPt", "space_group": "Pm-3m", "property": "phonon spectrum", "method": {"name": "harmonic phonons by finite displacements in r²SCAN", "program": "The DFT code for the forces and phonopy 4.13 for the interpolation, with our own scripts for the force constants and sums", "known_error": "In our tests on crystals that r²SCAN makes metals without moments, the entropy at 298 K was typically 2% from the measured one and at worst 13% too low (13 crystals), the highest optical frequency at Γ, without any longitudinal shift, typically 4% and at worst 14% (14), and the zone's boundary wasn't tested."}, "notes": ["The force constants are from frozen waves at 10 distinct wavevectors, on a superlattice that is at least 13 Å across.", "The electrons are smeared by 0.15 eV, which weakens any anomaly that comes from the Fermi surface.", "The sums over the modes are given whether or not the crystal survives to each temperature, and leave out anharmonicity, thermal expansion and the electrons' part.", "The k-points can move a metal's low modes far: in our tests a denser mesh raised one by half in one metal, and made a large imaginary one real in another.", "An instability that the Fermi surface causes between the calculated wavevectors could be missed, as could a weak one to a uniform strain.", "The Debye temperature is that of a Debye spectrum with the same mean frequency, and can lie far from the usual one, which rests on the sound waves.", "The dispersion's lines are in the reciprocal axes of the conventional cell, and run from Γ up to the wave that doubles the primitive cell. A point with * is interpolated, which is least sure for the lowest branches, and can make a real mode imaginary.", "The values leave out spin–orbit coupling.", "The remaining notes are on the crystal's structure and ground state.", "A real form can lie above another if it is made at high pressure or temperature. DFT can also misrank two forms, as r²SCAN puts rutile above anatase, and hcp Co above bcc."], "caution": "The crystal's structure or ground state is in some doubt; see the notes after the results.", "values": {"has_imaginary_modes": false, "highest_frequency_cm-1": 295, "optical_frequencies_at_gamma_cm-1": [159, 159, 159], "frequencies_at_zone_boundary_cm-1": {"M": [20, 32, 32, 152, 237, 237], "R": [45, 45, 45, 256, 256, 256], "X": [63, 63, 96, 153, 153, 295]}, "dispersion_cm-1": {"(ζ, 0, 0)": {"ζ = 0": [0, 0, 0, 160, 160, 160], "ζ = 1/8*": [29, 29, 41, 158, 158, 185], "ζ = 1/4": [51, 51, 67, 155, 155, 238], "ζ = 3/8*": [61, 61, 88, 153, 153, 280], "ζ = 1/2": [63, 63, 96, 153, 153, 295]}, "(ζ, ζ, 0)": {"ζ = 0": [0, 0, 0, 160, 160, 160], "ζ = 1/8*": [11, 40, 63, 156, 173, 191], "ζ = 1/4": [21, 59, 77, 151, 200, 235], "ζ = 3/8*": [28, 43, 55, 151, 226, 243], "ζ = 1/2": [20, 32, 32, 152, 237, 237]}, "(ζ, ζ, ζ)": {"ζ = 0": [0, 0, 0, 160, 160, 160], "ζ = 1/8*": [31, 31, 73, 172, 172, 194], "ζ = 1/4": [44, 44, 67, 203, 203, 222], "ζ = 3/8*": [44, 44, 44, 236, 240, 240], "ζ = 1/2": [45, 45, 45, 256, 256, 256]}}, "density_of_states": {"bin_width_cm-1": 20, "percent_of_modes": [1, 14, 24, 10, 1, 0, 0, 7, 10, 6, 6, 8, 10, 3, 1]}, "mean_frequency_cm-1": 128, "mean_frequency_by_element_cm-1": {"Sc": 203, "Pt": 54}, "debye_temperature_of_the_mean_frequency_K": 246, "widest_gap_cm-1": 55, "branch_groups": [{"branches": 3, "range_cm-1": [0, 96], "kinetic_energy_percent": {"Pt": 97}}, {"branches": 3, "range_cm-1": [151, 295], "kinetic_energy_percent": {"Sc": 97}}], "zero_point_energy_meV_per_atom": 23.9, "vibrational_free_energy_meV_per_atom": {"50 K": 22, "100 K": 14, "200 K": -16, "298 K": -56, "600 K": -225, "1000 K": -507}, "vibrational_entropy_J_per_K_mol_atoms": {"50 K": 10.2, "100 K": 20.6, "200 K": 35.0, "298 K": 44.3, "600 K": 61.4, "1000 K": 74.0}, "isochoric_heat_capacity_J_per_K_mol_atoms": {"50 K": 11.9, "100 K": 18.2, "200 K": 22.7, "298 K": 23.9, "600 K": 24.7, "1000 K": 24.8}, "isochoric_specific_heat_at_298_K_J_per_g_K": 0.199, "mean_on_site_force_constant_N_per_m": {"Sc": 115, "Pt": 43}, "rms_displacement_along_one_axis_at_298_K_Å": {"Sc": 0.092, "Pt": 0.148}, "rms_displacement_along_one_axis_at_0_K_Å": {"Sc": 0.046, "Pt": 0.044}}, "measured": ["Measured: Debye temperature 227 K (CsCl type, calorimetric, extrapolated to 0 K)."], "structure": {"cell": {"a": 3.285}, "sites": [["Sc", "1a", 0, 0, 0], ["Pt", "1b", 0.5, 0.5, 0.5]], "relaxed_in": "r²SCAN", "starting_structure": "a measured one from the Crystallography Open Database"}, "ground_state": {"method": "r²SCAN", "program": "dft", "energy_above_hull_meV_per_atom": 15, "magnetic_order": "none"}, "notes_on_the_results": {"notes": ["The zone's boundary is listed only where a wave doubles the cell. The softest mode there has 100% of its kinetic energy on Pt. Pt moves furthest.", "The remaining notes are on the crystal's structure and ground state.", "The crystal lies 15 meV per atom above another structure of this formula, one from OQMD in space group Cmcm."]}, "run_times": {"this_property": ["r²SCAN single point (2 atoms, 6,912 k-points): 7 s on 4 vCPUs (AMD EPYC).", "r²SCAN single point, 11 runs: from 15 s (2 atoms, 6,912 k-points) to 77 s (8 atoms, 1,728 k-points) on 16 vCPUs (AMD EPYC), summing to 8.2 min.", "phonopy, phonon spectrum and thermal properties from given force constants (2 atoms): 2 s on 4 vCPUs (AMD EPYC).", "phonopy, phonon density of states from given force constants (2 atoms): 2 s on 4 vCPUs (AMD EPYC).", "phonopy, phonon dispersion from given force constants (2 atoms): 2 s on 4 vCPUs (AMD EPYC).", "Together these used 2.2 vCPU-hours."]}}